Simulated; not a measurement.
{"formula": "KLiCoO3", "space_group": "Cmcm", "property": "effective masses", "method": {"name": "r²SCAN+U without spin–orbit coupling or phonons, as the bare bands' conductivity masses, averaged over each edge's carriers at 300 K", "program": "The DFT code and BoltzTraP2 26.3.1"}, "notes": ["A carrier's mass is the harmonic mean over directions.", "The distance to the next band is the least at one k-point, among the states within 0.1 eV of the edge.", "The moments are held in their order, which a real crystal may have lost at 300 K. Another order, even of nearly the same energy, can halve or double a heavy mass.", "Values are capped at 50 mₑ. A heavier mass is only rough, and the interpolation's noise can make it far too light.", "These masses can depend strongly on the U, and with the same U two codes differed by a quarter in one of our tests. Real carriers in such a crystal may hop as small polarons, which are left out.", "Coordinates of k are in the reciprocal axes of the conventional cell.", "The remaining notes are on the crystal's structure and ground state.", "In our tests on oxides, the gap in r²SCAN with a U missed measured ones by 0.5 eV on average, and was about as often too wide as too narrow.", "r²SCAN+U can choose the wrong magnetic order, or give one to a crystal that really has none."], "caution": "Some of these results are doubtful; see the notes after them.", "values": {"electron_mass_mₑ": 1.3, "electron_masses_by_direction_mₑ": {"along c": 0.8, "along a": 0.98, "along b": "over 50"}, "electron_density_of_states_mass_mₑ": 3.6, "effective_density_of_conduction_states_at_300_K_per_cm3": 1.7e+20, "conduction_bottom_at": "zone-boundary point k = (0.5, 0.5, 0.5)", "distance_to_the_next_conduction_band_of_its_spin_eV": 1.21, "hole_mass_mₑ": 7.4, "hole_masses_by_direction_mₑ": {"along c": 6.1, "along a": 6.7, "along b": 11}, "hole_density_of_states_mass_mₑ": 13, "effective_density_of_valence_states_at_300_K_per_cm3": 1.2e+21, "valence_top_at": "zone-boundary point k = (0.5, 0.5, 0.5)", "distance_to_the_next_valence_band_of_its_spin_eV": 0.24}, "structure": {"cell": {"a": 5.369, "b": 9.958, "c": 5.286}, "sites": [["K", "4c", 0, 0.2344, 0.25], ["Li", "4c", 0, 0.9254, 0.25], ["Co", "4c", 0, 0.5525, 0.25], ["O", "4c", 0, 0.7294, 0.25], ["O", "8e", 0.2715, 0, 0]], "relaxed_in": "r²SCAN+U (U = 2.3 eV on Co)", "starting_structure": "a calculated one from the Alexandria database"}, "ground_state": {"method": "r²SCAN+U", "program": "dft", "energy_above_hull_meV_per_atom": 66, "magnetic_order": "antiferromagnetic"}, "notes_on_the_results": {"notes": ["Electrons, whose edge lies at the zone-boundary point k = (0.5, 0.5, 0.5): 0.80 mₑ along c, 0.98 along a and 1400 along b, with a harmonic mean of 1.31. Their density-of-states mass, with all bands and valleys, is 3.61 mₑ. At the edge's own wavevector, the next band of its spin lies 1.34 eV higher. Among the states within 0.1 eV of the edge, that vertical distance falls to about 1.21 eV.", "The gap of these bands, 0.64 eV, is well under HSE06's, 1.93, but HSE06 can overstate the gaps of such compounds, so either may be the nearer."], "on_the_method": {"known_error": "We have no test on magnets or on bands as narrow as its holes', whose masses depend strongly on the functional and the U, and whose real carriers often hop as small polarons."}}, "run_times": {"this_property": ["r²SCAN+U single point with band energies, 5 runs (12 atoms, 256 k-points, spin-polarised): from 15 s (bands at 72 k-points) to 61 s (bands at 320 k-points) on 16 vCPUs, summing to 3.1 min.", "BoltzTraP2, band interpolation and Boltzmann transport (12 atoms, 6 bands, 574 irreducible k-points): 10 s on 4 vCPUs (AMD EPYC).", "Together these used 50 vCPU-minutes."]}}